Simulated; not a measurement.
{"formula": "La2Ir2In", "space_group": "C2/c", "property": "optical response and colour of a metal", "method": {"name": "r²SCAN", "program": "dft", "known_error": "In our tests on 21 metals, its reflectance near 633 nm missed the measured one by 4 percentage points in the median, but by 19 to 28 in copper, TiN and AuAl₂, and in an earlier test by 38 in VN."}, "notes": ["The spectrum is that of independent particles, without local fields or spin–orbit coupling. The free electrons' damping isn't calculated, but taken as 0.1 eV. The transitions between bands are smeared by 0.1 eV, and their lifetimes, which would smooth peaks and dips, are left out.", "A reflectance is a flat surface's at normal incidence, and the colour is that of its mirror reflection in daylight. They and ε are means over polarisations. The film is free-standing and has that mean ε, and the sunlight is AM1.5G. The sphere is far smaller than the wavelength, and a value for a range is a mean over photon energy. The dip is the lowest clear local minimum from 390 to 750 nm, and its place is only rough.", "r²SCAN misplaces the f levels of La, so the transitions from or to them are unreliable.", "The lowest plasmon is taken as the first energy at which ε₁ rises through zero with an ε₂ under 2, or under 5 if that zero is sharp. The strongest peak of energy loss can lie far higher. Over 8 eV ε₁ often grazes zero, so the plasmon can be many eV wide, and another zero could have counted. Its energy hasn't been tested against measurement."], "values": {"unscreened_plasma_energy_of_free_electrons_eV": 2.32, "least_unscreened_plasma_energy_over_polarisations_eV": 2.14, "polarisation_of_plasmon_and_onset": "in the direction in which the crystal conducts best", "lowest_plasmon_eV": 12.07, "interband_onset_eV": null, "reflectance_percent": {"450 nm": 48, "550 nm": 49, "633 nm": 51, "650 nm": 52}, "permittivity_at_633_nm": {"ε1": 2.0, "ε2": 19}, "dip_in_reflectance": {"wavelength_nm": 480, "reflectance_percent": 47}, "interband_ε2": {"0.5 eV": 59, "0.75 eV": 36, "1 eV": 31, "1.25 eV": 28, "1.5 eV": 25, "2 eV": 18, "3 eV": 16, "5 eV": 7.8}, "colour_CIELAB": {"L*": 75, "a*": 1, "b*": 1, "C*": 2}, "sunlight_absorbed_by_an_opaque_piece_percent": 46, "daylight_through_a_10_nm_film_percent": 26, "width_of_hyperbolic_range_eV": 0.0, "absorption_of_a_small_sphere_in_water_um2_per_um3": {"400 to 700 nm": 13, "700 to 1350 nm": 4.9}, "mean_interband_ε2_from_800_to_2500_nm": 33}, "structure": {"cell": {"a": 10.3, "b": 5.786, "c": 8.265, "beta": 104.47}, "sites": [["La", "8f", 0.1439, 0.1671, 0.1471], ["Ir", "8f", 0.1421, 0.3598, 0.4999], ["In", "4e", 0, 0.6548, 0.25]], "relaxed_in": "r²SCAN", "starting_structure": "a calculated one from the Alexandria database"}, "ground_state": {"method": "r²SCAN", "program": "dft", "energy_above_hull_meV_per_atom": 0, "magnetic_order": "none"}, "notes_on_the_results": {"notes": ["The free electrons' plasma energy is 2.32 eV (2.6 at 27° from a, 2.2 at 42° from c and 2.1 along b). The plasmon is given for light polarised in the direction in which the crystal conducts best. That polarisation's ε₁ first rises through zero at 0.71 eV, but with an ε₂ of 48 that is too damped to count as a plasmon. The lowest zero that is sharp, or has little loss, is the plasmon at 12.07 eV.", "For light polarised in the direction in which the crystal conducts best, the ε₂ of the transitions between bands is already over 1 at 0.3 eV, the lowest energy that is looked at, so no onset is given. A clear window, in which it stays under 1 just above the plasmon, is looked for only where the plasmon lies under 5 eV.", "At 633 nm, by axis, ε is −1.2 + 20i at 35° from c, 2.3 + 19i at 50° from a and 4.8 + 17i along b. Depending on the polarisation, the reflectance runs from 47 to 54%, a contrast of 7 points.", "The absorption of a small sphere of it in water has no strong, clear peak between 0.5 and 5 eV, but rises to 69 μm² per μm³ by 5 eV. The sphere's plasmon needs ε₁ near −3.5 and a small ε₂.", "From 1.64 eV to 2.79 eV, ε₁ is negative for one polarisation and positive for another, and that is the widest of several such stretches. But to count as hyperbolic it has to be larger in size than ε₂ in both, and no such range is 0.05 eV wide. Within that stretch it comes nearest at 1.80 eV, where ε is −3.6 + 22i at 13° from a and 4.5 + 19i along b."]}, "run_times": {"this_property": ["r²SCAN single point with independent-particle optics (10 atoms, 240 k-points, 135 empty bands, k·p interpolation between the k-points): 55 min on 4 vCPUs (AMD EPYC)."]}}